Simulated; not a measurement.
{"formula": "K2PbCeBr8", "space_group": "P2/m", "property": "electric field gradients and quadrupole couplings", "method": {"name": "r²SCAN+rVV10", "program": "dft", "known_error": "In our tests on 74 crystals, 83 quadrupole couplings of various elements lay typically 10% from the measured ones, and within 25% four times in five, though small ones can be far off."}, "notes": ["The gradients are for atoms at rest. Vzz is the tensor's principal value of largest size. A coupling is the size of eQVzz/h, for the isotope's tabulated quadrupole moment Q (Stone, IAEA, INDC(NDS)-0833, 2021). A site's number counts its element's sites in the structure's order.", "Spin–orbit coupling is left out, which can move the gradients at and beside Pb and Ce. In our tests it moved some heavy elements' by next to nothing, and Bi's in Bi₂Se₃ by over half.", "We haven't compared a gradient at Pb with measurement, so the known error doesn't cover it.", "The remaining notes are on the crystal's structure and ground state.", "r²SCAN leaves the 4f electron of trivalent Ce at the Fermi level, which can make an insulator a metal. A partly filled 4f shell has several states in r²SCAN, and a calculation can end in one that is up to 0.1 eV per atom above the lowest.", "Without spin–orbit coupling, the gap in r²SCAN+rVV10 of a compound of Pb, Bi or Po can be far wider than the real one, as it is in PbTe and Bi₂Te₃."], "caution": "Some of these results are doubtful; see the notes after them.", "structure": {"cell": {"a": 6.545, "b": 8.987, "c": 7.67, "beta": 90.22}, "sites": [["K", "2i", 0, 0.2478, 0], ["Pb", "1g", 0.5, 0, 0.5], ["Ce", "1h", 0.5, 0.5, 0.5], ["Br", "2m", 0.2604, 0, 0.181], ["Br", "2n", 0.2834, 0.5, 0.1896], ["Br", "4o", 0.2513, 0.2716, 0.6297]], "relaxed_in": "r²SCAN+rVV10", "starting_structure": "a calculated one from the Alexandria database"}, "values": {"sites": {"K": {"Vzz_1e21_V_per_m2": 1.14, "asymmetry": 0.87, "isotope": "39K", "quadrupole_coupling_size_MHz": 1.66, "highest_NQR_line_MHz": 0.928}, "Pb": {"Vzz_1e21_V_per_m2": -34.4, "asymmetry": 0.25}, "Ce": {"Vzz_1e21_V_per_m2": null}, "Br1": {"Vzz_1e21_V_per_m2": 13.9, "asymmetry": 0.06, "Vzz_axis": "towards a neighbouring Pb", "isotope": "79Br", "quadrupole_coupling_size_MHz": 104, "highest_NQR_line_MHz": 51.9}, "Br2": {"Vzz_1e21_V_per_m2": 10.7, "asymmetry": 0.01, "Vzz_axis": "towards a neighbouring Ce", "isotope": "79Br", "quadrupole_coupling_size_MHz": 80.1, "highest_NQR_line_MHz": 40.1}, "Br3": {"Vzz_1e21_V_per_m2": -12.3, "asymmetry": 0.48, "Vzz_axis": "at 87° to its shortest bond (to Ce)", "isotope": "79Br", "quadrupole_coupling_size_MHz": 91.6, "highest_NQR_line_MHz": 47.5}}}, "ground_state": {"method": "r²SCAN+rVV10", "program": "dft", "energy_above_hull_meV_per_atom": 79, "magnetic_order": "none"}, "notes_on_the_results": {"notes": ["In 10²¹ V/m², Vzz comes out as +5.17 (asymmetry 0.16) at Ce. That isn't given as a value, since the f shell may be partly filled, and this calculation can't be relied on for which of its orbitals are filled.", "By Löwdin's projections, Br1's p orbital along the axis of Vzz holds 1.76 electrons, and the two across it 1.93 each on average; Br2's p orbital along the axis of Vzz holds 1.72 electrons, and the two across it 1.85 each on average; Br3's p orbital along the axis of Vzz holds 1.87 electrons, and the two across it 1.74 each on average. These counts move charge from anions to cations, so they compare only between sites with like neighbours, and to about 0.03 electron. In our tests an imbalance of under 0.2 electron followed the gradient poorly.", "Where the asymmetry is near 1, Vzz's sign and axis say little.", "The remaining notes are on the crystal's structure and ground state.", "Its Ce comes out tetravalent, with no moment, which is doubtful in a compound without N, O, F or Cl: in our tests Ce was trivalent in all 30 such compounds that had a gap and a measured structure, though most of their formulas ask for that. So the real crystal, if it exists, may have moments on Ce, and then a narrower gap or none, whatever the method's usual error."]}, "run_times": {"this_property": ["r²SCAN+rVV10 single point with electric field gradients (12 atoms, 90 k-points): 22 s on 16 vCPUs (Intel Xeon).", "r²SCAN+rVV10 single point (12 atoms, 90 k-points): 34 s on 16 vCPUs (Intel Xeon).", "Together these used 15 vCPU-minutes."]}}